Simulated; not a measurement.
{"formula": "B4C", "space_group": "Cm", "property": "an insulator's gap by GW with its levels iterated, and r²SCAN's screening held", "method": {"name": "evGW₀, starting from the crystal as relaxed in r²SCAN", "program": "VASP 6.6.1; our DFT code", "as_run": ["evGW₀, by VASP on top of our DFT code's G₀W₀, on the structure that r²SCAN relaxed in our DFT code, without spin–orbit coupling or phonons. The levels in G are iterated, while the orbitals and the screening stay r²SCAN's."], "by_quantity": ["band gap, least direct gap: evGW₀"], "in_general": "The quasiparticle levels are put back into the Green's function until they reproduce themselves, while the orbitals and the screening stay r²SCAN's. That suits s and p semiconductors, and fails where r²SCAN's bands are poor. Spin–orbit coupling and phonons are left out. On nine simple solids it missed measured gaps, with phonons' effect removed, by 0.1 eV on average and 0.4 at worst. Our DFT code calculates the first step and VASP the further cycles. Our own scripts extrapolate the first step in plane waves and k-points, add the cycles' change, and interpolate onto denser bands.", "caveats": ["Real boron carbide has mostly B₁₁C icosahedra and C–B–C chains, and is rhombohedral because the C takes different places in different icosahedra. In this ordered monoclinic model it always takes the same."]}, "notes": ["evGW₀, by VASP on top of our DFT code's G₀W₀, on the structure that r²SCAN relaxed in our DFT code, without spin–orbit coupling or phonons. The levels in G are iterated, while the orbitals and the screening stay r²SCAN's."], "structure": {"cell": {"a": 8.753, "b": 5.594, "c": 5.045, "beta": 118.8}, "sites": [["B", "2a", 0, 0, 0], ["B", "2a", 0.1852, 0, 0.6568], ["B", "2a", 0.3834, 0, 0.6312], ["B", "2a", 0.6939, 0, 0.8083], ["B", "4b", 0.0249, 0.1625, 0.324], ["B", "4b", 0.1327, 0.2568, 0.1185], ["B", "4b", 0.2509, 0.2543, 0.5141], ["B", "4b", 0.3566, 0.161, 0.304], ["C", "2a", 0.1965, 0, 0.9944], ["C", "2a", 0.5729, 0, 0.9232], ["C", "2a", 0.8177, 0, 0.701]], "relaxed_in": "r²SCAN", "starting_structure": "a calculated one from the Materials Project"}, "values": {"band_gap_by_evGW₀_in_eV": 4.13, "least_direct_gap_by_evGW₀_in_eV": 4.47}, "notes_on_the_results": {"notes": ["Band gap by evGW₀: 4.13 eV, indirect, from the zone-boundary point k = (1, 0, 0) to the zone-boundary point k = (0, 0, 0.5). The least direct gap is 4.47 eV, at the zone-boundary point k = (1, 0, 0). Here k is in the reciprocal axes of the conventional cell.", "Between the two edge states r²SCAN gives a gap of 3.22 eV, one step of GW from it gives 4.04 and evGW₀ gives 4.13.", "One step keeps only the share Z of the correction, 0.81 at the top and 0.82 at the bottom, and iterating the levels restores part of the rest.", "Convergence: the first step is our DFT code's, extrapolated in its k-mesh and basis, with a remainder that is fitted to higher cutoffs in small cells. What the cycles add to it is VASP's, on 32 k-points with the screening cut off at 100 eV. The numerical error is about ±0.08 eV, its largest part from the first step's extrapolations."], "on_the_method": {"caveats": ["The numerical error is about ±0.08 eV, its largest part from the first step's extrapolations."], "uncertainty_of_the_calculation": {"band gap": "0.08 eV"}}}, "run_times": {"this_calculation": ["Our DFT code, G₀W₀@r²SCAN quasiparticle energies with their ground state, 5 runs (15 atoms): from 10 s (4 k-points, 270 bands, 100 eV screening cutoff) to 4.3 min (4×4×4 k-mesh, 270 bands, 100 eV screening cutoff) on 4 vCPUs (Intel Xeon), summing to 8.8 min.", "Our DFT code, G₀W₀@r²SCAN quasiparticle energies with their ground state (15 atoms, 4 k-points, 1,990 bands, 400 eV screening cutoff): 8.9 min on 16 vCPUs (Intel Xeon)."]}}